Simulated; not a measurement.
{"formula": "Ca2MgAg", "space_group": "P4/mmm", "property": "orbital make-up of the electronic states", "method": {"name": "r²SCAN, with Löwdin's projections of the states", "program": "our DFT code", "known_error": "In our tests on 61 crystals, our DFT code and VASP agreed within 0.05 eV on a centre and 1 point on a share nine times in ten, but another choice of orbitals often changes a share by 10 to 60% of itself, and typically moves a centre by 0.1 eV, or by 0.3 for an early metal's d and 0.7 for a metal's p."}, "notes": ["Our DFT code projects the states on free atoms' orbitals, made orthogonal by Löwdin's method, and our own script averages over energy, so counts and shares are approximate.", "A shell's centre is the mean energy of the middle 80% of its filled states, over all its element's atoms, and its marks are the means around their 10% and 90% points. Its count includes its share of the bonds, so a formally empty shell has one too.", "Energies are from the Fermi level, and states are counted down to −12 eV. A shell may have gaps between its marks, so its centre is a mean and needn't be a level. Weight in a distant band can pull a mark far out, and the centre too.", "Densities of states are of both spins, and are converged to about 5%, except beside narrow peaks and in dips. Those at the Fermi level are averaged over about 0.1 eV, so beside a steep edge they take in its tail.", "The empty d shell of Ca is projected on for the shares, and not for the counts.", "The d shell of Ca is wide enough to take in part of the neighbours' states, so its weight at the Fermi level can be too high."], "caution": "Some of these results are doubtful; see the notes after them.", "values": {"filled_shells": {"Ag 4d": {"electrons_per_atom": 9.9, "centre_eV": -4.92, "lower_mark_eV": -5.1, "upper_mark_eV": -4.7}}, "states_at_the_fermi_level_per_eV_per_atom": 0.8, "mean_states_per_eV_per_atom_in_ranges_from_the_fermi_level": {"−1.5 to 0 eV": 0.48, "−0.3 to 0 eV": 0.83, "0 to 0.3 eV": 0.7, "0 to 1.5 eV": 0.6}, "shares_at_the_fermi_level_percent": {"Ca 3d": 54, "Ag 4d": 1, "the rest": 45}, "states_at_the_fermi_level_per_eV_per_atom_of_its_element": {"Ca 3d": 0.85, "Ag 4d": 0.028}}, "structure": {"cell": {"a": 3.735, "c": 8.039}, "sites": [["Ca", "2g", 0, 0, 0.2759], ["Mg", "1c", 0.5, 0.5, 0], ["Ag", "1d", 0.5, 0.5, 0.5]], "relaxed_in": "r²SCAN", "starting_structure": "a calculated one from the Alexandria database"}, "ground_state": {"method": "r²SCAN", "program": "our DFT code", "energy_above_hull_meV_per_atom": 48, "magnetic_order": "none"}, "notes_on_the_results": {"notes": ["Within 1.5 eV of the Fermi level the density of states, per eV and atom and averaged over about 0.1 eV, is highest (0.85) at −0.10 eV. Within 1.5 eV of the Fermi level it is lowest (0.30) at −1.35 eV.", "The rest of the states lies in shells that aren't named, such as most elements' outer s, or in no orbital, as between the atoms. At the Fermi level it is so large that the named shells are a poor description. Most metals' empty p shells aren't projected on, so their neighbours' counts and shares take in part of that weight."]}, "run_times": {"this_property": ["Our DFT code, r²SCAN single point with density of states, 2 runs (4 atoms, 500 k-points, 2,592-point k-mesh for the density of states): 16 to 18 s each on 4 vCPUs (AMD EPYC).", "Of these, the runs added for the analysis of the shells (methods run: r²SCAN) used 64 vCPU-seconds.", "Of these, the runs added for the analysis of the Fermi level (methods run: r²SCAN) used 72 vCPU-seconds.", "A calculation may also rest on runs that weren't added for it."]}}